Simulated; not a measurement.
{"series": "The ions of ScH₃₋ₙ(OH)ₙ, in the gas", "what_changes": "the number of H ligands that OH replaces, n", "about": "These values are gathered from the members' own records, and the series may have further members that aren't given here. A pair of members is compared in the methods that have both. The methods disagree on it if two put it in opposite orders, each by more than any stated margin, and it's otherwise too close to tell if one is within that margin. Signs are counted likewise. A percentage is null where the mean size is within the margin. Agreement between methods doesn't show that they're right.", "quantities": [{"quantity": "the vertical ionisation energy, in eV", "methods_and_checks": ["Single points in PySCF, in a triple-zeta basis with diffuse functions (quadruple zeta for CCSD(T)), on ωB97X-D3(BJ) structures, with a shared spin–orbit shift and, unless the value is vertical, zero-point energy. A member may never have been made. The check that follows covers only the members that are marked as within it. On 24 measured vertical ionisation energies of transition metals' compounds (d⁰ and d¹⁰ halides and oxides, metallocenes and two carbonyls), ωB97M-V is off by a mean of 0.22 eV (2.3%), which passes the limit of 5% that was set beforehand, as do its trends."], "members": [{"member": "ScH3", "ωB97M-V": 10.1, "PBE0-D3(BJ)": 9.81, "r²SCAN-D4": 9.69, "B2GP-PLYP-D3(BJ)": 10.01, "CCSD(T)": 10.13}, {"member": "ScH2(OH)", "ωB97M-V": 9.69, "PBE0-D3(BJ)": 9.36, "r²SCAN-D4": 9.17, "B2GP-PLYP-D3(BJ)": 9.56, "CCSD(T)": 9.72}, {"member": "Sc(OH)3", "ωB97M-V": 10.77, "PBE0-D3(BJ)": 10.24, "r²SCAN-D4": 9.85, "B2GP-PLYP-D3(BJ)": 10.65, "CCSD(T)": 10.91}], "agreement": {"margin": 0.05, "all methods": {"on_each_member's_sign": {"agree": 3, "disagree": 0}, "on_each_pair's_order": {"agree": 3, "disagree": 0}}, "PBE0-D3(BJ) against ωB97M-V": {"on_each_member's_sign": {"agree": 3, "disagree": 0}, "on_each_pair's_order": {"agree": 3, "disagree": 0}, "mean_difference": -0.383, "mean_absolute_difference_as_percent_of_the_mean_size": 3.8, "mean_absolute_difference_in_changes_between_members_as_percent_of_their_mean_size": 22.2}, "r²SCAN-D4 against ωB97M-V": {"on_each_member's_sign": {"agree": 3, "disagree": 0}, "on_each_pair's_order": {"agree": 3, "disagree": 0}, "mean_difference": -0.617, "mean_absolute_difference_as_percent_of_the_mean_size": 6.1, "mean_absolute_difference_in_changes_between_members_as_percent_of_their_mean_size": 47.2}, "B2GP-PLYP-D3(BJ) against ωB97M-V": {"on_each_member's_sign": {"agree": 3, "disagree": 0}, "on_each_pair's_order": {"agree": 3, "disagree": 0}, "mean_difference": -0.113, "mean_absolute_difference_as_percent_of_the_mean_size": 1.1, "mean_absolute_difference_in_changes_between_members_as_percent_of_their_mean_size": 3.7}, "CCSD(T) against ωB97M-V": {"on_each_member's_sign": {"agree": 3, "disagree": 0}, "on_each_pair's_order": {"agree": 3, "disagree": 0}, "mean_difference": 0.0667, "mean_absolute_difference_as_percent_of_the_mean_size": 0.7, "mean_absolute_difference_in_changes_between_members_as_percent_of_their_mean_size": 10.2}}}, {"quantity": "the adiabatic ionisation energy, in eV", "methods_and_checks": ["Single points in PySCF, in a triple-zeta basis with diffuse functions (quadruple zeta for CCSD(T)), on ωB97X-D3(BJ) structures, with a shared spin–orbit shift and, unless the value is vertical, zero-point energy. A member may never have been made. Each ion has the lowest form that any start reached. Other isomers weren't searched for, and may lie lower. The check that follows covers only the members that are marked as within it. On 23 measured adiabatic ionisation energies of transition metals' compounds (small oxides, carbonyls, Cp compounds and three monofluorides), ωB97M-V is off by a mean of 0.22 eV (2.9%), which passes the limit of 5% that was set beforehand, as do its trends."], "members": [{"member": "ScH3", "note": "ScH3⁺ has 1 new H–H contact at a bonding distance (0.76 Å). So this value isn't comparable with an intact ion's.", "ωB97M-V": 7.25, "PBE0-D3(BJ)": 7.2, "r²SCAN-D4": 7.27, "B2GP-PLYP-D3(BJ)": 7.29, "CCSD(T)": 7.48}, {"member": "ScH2(OH)", "note": "ScH2(OH)⁺ has 1 new H–H contact at a bonding distance (0.77 Å). So this value isn't comparable with an intact ion's.", "ωB97M-V": 7.16, "PBE0-D3(BJ)": 7.05, "r²SCAN-D4": 7.02, "B2GP-PLYP-D3(BJ)": 7.23, "CCSD(T)": 7.42}, {"member": "Sc(OH)3", "ωB97M-V": 10.09, "PBE0-D3(BJ)": 9.85, "r²SCAN-D4": 9.66, "B2GP-PLYP-D3(BJ)": 10.19, "CCSD(T)": 10.29}], "agreement": {"margin": 0.05, "all methods": {"on_each_member's_sign": {"agree": 3, "disagree": 0}, "on_each_pair's_order": {"agree": 3, "disagree": 0}}, "PBE0-D3(BJ) against ωB97M-V": {"on_each_member's_sign": {"agree": 3, "disagree": 0}, "on_each_pair's_order": {"agree": 3, "disagree": 0}, "mean_difference": -0.133, "mean_absolute_difference_as_percent_of_the_mean_size": 1.6, "mean_absolute_difference_in_changes_between_members_as_percent_of_their_mean_size": 6.5}, "r²SCAN-D4 against ωB97M-V": {"on_each_member's_sign": {"agree": 3, "disagree": 0}, "on_each_pair's_order": {"agree": 3, "disagree": 0}, "mean_difference": -0.183, "mean_absolute_difference_as_percent_of_the_mean_size": 2.4, "mean_absolute_difference_in_changes_between_members_as_percent_of_their_mean_size": 15.4}, "B2GP-PLYP-D3(BJ) against ωB97M-V": {"on_each_member's_sign": {"agree": 3, "disagree": 0}, "on_each_pair's_order": {"agree": 3, "disagree": 0}, "mean_difference": 0.07, "mean_absolute_difference_as_percent_of_the_mean_size": 0.9, "mean_absolute_difference_in_changes_between_members_as_percent_of_their_mean_size": 2.0}, "CCSD(T) against ωB97M-V": {"on_each_member's_sign": {"agree": 3, "disagree": 0}, "on_each_pair's_order": {"agree": 3, "disagree": 0}, "mean_difference": 0.23, "mean_absolute_difference_as_percent_of_the_mean_size": 2.8, "mean_absolute_difference_in_changes_between_members_as_percent_of_their_mean_size": 2.0}}}, {"quantity": "the adiabatic electron affinity, in eV", "methods_and_checks": ["Single points in PySCF, in a triple-zeta basis with diffuse functions (quadruple zeta for CCSD(T)), on ωB97X-D3(BJ) structures, with a shared spin–orbit shift and, unless the value is vertical, zero-point energy. A member may never have been made. Each ion has the lowest form that any start reached. Other isomers weren't searched for, and may lie lower. The check that follows covers only the members that are marked as within it. On 36 measured adiabatic electron affinities of transition metals' compounds (mostly oxides and carbonyls, with only two halides), ωB97M-V is off by a mean of 0.20 eV (9.8%), which passes the limit of 12% that was set beforehand, as do its trends."], "members": [{"member": "ScH3", "ωB97M-V": 0.9, "PBE0-D3(BJ)": 0.94, "r²SCAN-D4": 1.0, "B2GP-PLYP-D3(BJ)": 0.81, "CCSD(T)": 0.8}, {"member": "ScH2(OH)", "ωB97M-V": 0.52, "PBE0-D3(BJ)": 0.68, "r²SCAN-D4": 0.76, "B2GP-PLYP-D3(BJ)": 0.55, "CCSD(T)": 0.55}, {"member": "Sc(OH)3", "ωB97M-V": 0.13, "PBE0-D3(BJ)": 0.31, "r²SCAN-D4": 0.35, "B2GP-PLYP-D3(BJ)": 0.2, "CCSD(T)": 0.2}], "agreement": {"margin": 0.05, "all methods": {"on_each_member's_sign": {"agree": 3, "disagree": 0}, "on_each_pair's_order": {"agree": 3, "disagree": 0}}, "PBE0-D3(BJ) against ωB97M-V": {"on_each_member's_sign": {"agree": 3, "disagree": 0}, "on_each_pair's_order": {"agree": 3, "disagree": 0}, "mean_difference": 0.127, "mean_absolute_difference_as_percent_of_the_mean_size": 24.5, "mean_absolute_difference_in_changes_between_members_as_percent_of_their_mean_size": 18.2}, "r²SCAN-D4 against ωB97M-V": {"on_each_member's_sign": {"agree": 3, "disagree": 0}, "on_each_pair's_order": {"agree": 3, "disagree": 0}, "mean_difference": 0.187, "mean_absolute_difference_as_percent_of_the_mean_size": 36.1, "mean_absolute_difference_in_changes_between_members_as_percent_of_their_mean_size": 18.2}, "B2GP-PLYP-D3(BJ) against ωB97M-V": {"on_each_member's_sign": {"agree": 3, "disagree": 0}, "on_each_pair's_order": {"agree": 3, "disagree": 0}, "mean_difference": 0.00333, "mean_absolute_difference_as_percent_of_the_mean_size": 12.3, "mean_absolute_difference_in_changes_between_members_as_percent_of_their_mean_size": 20.8}, "CCSD(T) against ωB97M-V": {"on_each_member's_sign": {"agree": 3, "disagree": 0}, "on_each_pair's_order": {"agree": 3, "disagree": 0}, "mean_difference": 0.0, "mean_absolute_difference_as_percent_of_the_mean_size": 12.9, "mean_absolute_difference_in_changes_between_members_as_percent_of_their_mean_size": 22.1}}}, {"quantity": "the peak of the total cross section for ionisation by electrons, in Å²", "methods_and_checks": ["The binary-encounter-Bethe (BEB) model, on PySCF's Hartree–Fock orbitals with its threshold moved to DFT's ionisation energy, or on G₀W₀'s levels from ωB97X-D3(BJ). Both have core potentials beyond Ne. On 1 measured peak cross section of a transition metal's compound, BEB on Hartree–Fock's levels is off by 0.30 Å² (2.0%), but that is too few to judge."], "members": [{"member": "ScH3", "BEB on Hartree–Fock's levels": 5.88, "BEB on G₀W₀'s levels": 5.87}, {"member": "ScH2(OH)", "BEB on Hartree–Fock's levels": 6.54, "BEB on G₀W₀'s levels": 7.14}, {"member": "Sc(OH)3", "BEB on Hartree–Fock's levels": 8.78, "BEB on G₀W₀'s levels": 10.2}], "agreement": {"BEB on G₀W₀'s levels against BEB on Hartree–Fock's levels": {"on_each_member's_sign": {"agree": 3, "disagree": 0}, "on_each_pair's_order": {"agree": 3, "disagree": 0}, "mean_difference": 0.67, "mean_absolute_difference_as_percent_of_the_mean_size": 9.6, "mean_absolute_difference_in_changes_between_members_as_percent_of_their_mean_size": 49.3}}}, {"quantity": "the mean static electronic polarisability, in Å³", "methods_and_checks": ["ωB97M-V without its VV10 term, in PySCF, with all electrons in x2c-TZVPPall and diffuse functions. The polarisability is the electronic part alone, from the dipole in small static fields. The check that follows covers only the members that are marked as within it. On 16 measured polarisabilities (of hydrides, halides, three metallocenes and OsO4), ωB97M-V is off by a mean of 0.31 Å³ (3.6%), which passes the limit of 6% that was set beforehand, as do its trends."], "members": [{"member": "ScH3", "ωB97M-V": 6.77}, {"member": "ScH2(OH)", "ωB97M-V": 6.91}, {"member": "Sc(OH)3", "ωB97M-V": 6.79}]}]}